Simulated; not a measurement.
{"formula": "ZnGeF4", "space_group": "C2/c", "property": "spin–orbit splittings at the band edges", "method": {"name": "r²SCAN with spin–orbit coupling", "program": "dft", "known_error": "In our tests on 11 semiconductors with no atom heavier than tellurium, r²SCAN's split-off energies were typically 5% under the measured ones (in Carrier and Wei, arXiv:cond-mat/0403409), while its gaps are usually too narrow, and its spin splittings have had only one test against measurement (Sakano et al., arXiv:1205.3005)."}, "notes": ["The bands, and so the gap, were made self-consistent with spin–orbit coupling, with no atom moved.", "The crystal has an inversion, which with time reversal keeps every level twofold, so no band's spins are split.", "Coordinates of k are in the reciprocal axes of the conventional cell.", "The remaining notes are on the crystal's structure and ground state.", "The gap of a halide in r²SCAN+rVV10 is typically 25 to 35% too narrow, by our tests."], "structure": {"cell": {"a": 6.722, "b": 13.923, "c": 4.52, "beta": 129.4}, "sites": [["Zn", "4e", 0, 0.1885, 0.25], ["Ge", "4e", 0, 0.5921, 0.25], ["F", "8f", 0.1464, 0.3041, 0.6452], ["F", "8f", 0.181, 0.1085, 0.6918]], "relaxed_in": "r²SCAN+rVV10", "starting_structure": "a calculated one from the Alexandria database"}, "values": {"r²SCAN_gap_without_the_coupling_eV": 3.18, "r²SCAN_gap_with_the_coupling_eV": 3.18, "valence_top_at": "near k = (0.27, 0, 0.1)", "conduction_bottom_at": "near k = (0.25, 1, −0.29)", "valence_spin_splitting_meV": 0, "valence_spin_splitting_coefficient_α_eV_Å": 0, "conduction_spin_splitting_meV": 0, "conduction_spin_splitting_coefficient_α_eV_Å": 0}, "ground_state": {"method": "r²SCAN+rVV10", "program": "dft", "energy_above_hull_meV_per_atom": 136, "magnetic_order": "none"}, "notes_on_the_results": {"notes": ["Without the coupling, neither edge is a threefold level that lies clear of the other bands, so no split-off energy is given."]}, "run_times": {"this_property": ["r²SCAN single point, 2 runs (12 atoms): 8 s (60 k-points) and 16 s (240 k-points) on 4 vCPUs (AMD EPYC).", "r²SCAN single point with band energies (12 atoms, 60 k-points, bands at 124 k-points): 7 s on 16 vCPUs (AMD EPYC).", "r²SCAN single point with band energies, 2 runs (12 atoms, 60 k-points): 11 s (bands at 36 k-points) and 11 s (bands at 30 k-points) on 4 vCPUs (AMD EPYC).", "r²SCAN+SOC single point with band energies (12 atoms, 60 k-points, with a search for the band edges over many further k-points): 14 s on 16 vCPUs (AMD EPYC).", "Together these used 8.7 vCPU-minutes."]}}